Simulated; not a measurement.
{"material": "amorphous Si₇₁La₂₀B₉ oxynitride with 11% N", "family": "silicate glasses and oxynitrides", "design": {"base": "Si", "second": "La", "second_percent": 20, "third": "B", "third_percent": 9, "fourth": null, "fourth_percent": 0, "nitrogen": 11}, "nominal_atomic_percent": {"B": 3.26, "La": 7.25, "N": 7.01, "O": 56.73, "Si": 25.74}, "method": "One cell of this glass, which learned potentials quenched from the melt and DFT then relaxed. One cell's values scatter about the glass's. Springs kept the hot anions from pairing. So fast a quench leaves more disorder than a real glass has, and the composition may really crystallise or unmix. VASP then calculated the cells in r²SCAN+rVV10 at one k-point, without spin. A cell counts as relaxed if no force is over 0.15 eV/Å. A learned potential proposes how the ions follow a strain or a field, and directions in which it slides are pinned. That can leave one cell's modulus a fifth too high. The moduli are Voigt's averages, an upper bound. Neighbours are counted within 1.32 times the cation's usual distance to its three nearest anions, and their means are over the cations. The mean bond length averages each kind of bond's median. The formation energy is from the elements' crystals and molecules, whose runs had their own cutoff and k-meshes, with no correction. The electrons' responses are plain r²SCAN's. The spectrum is of independent electrons on a finer mesh, with the empty bands raised by HSE06's shift. Tauc's line is fitted where α is 30,000 to 200,000 per cm, and no gap is given where it ends well below the cells' lowest transitions. The index is at 633 nm, from ε∞ in a finite field, with that spectrum's dispersion.", "check_against_measurements": {"summary": "Against measurements on dense films and bulk glasses of oxides and oxynitrides, this method's mean error, and its root-mean-square error in a change, were: density 1% low and 5% (45 cases); Young's modulus 18% low and 21% (29 cases); index 1% high and 3% (34 cases); dielectric constant κ 3% low and 37% (76 cases); Tauc gap 13% low and 23% (31 cases, and 1 with no value). Over amorphous materials of all sorts, they were 1% high and 2% for 50 bond lengths, and 1% high and 13% for 53 coordination numbers. No formation energy or thermal conductivity was compared.", "properties": {"density": {"bar": "met", "least_change_taken_as_resolved": "12%"}, "Young's modulus": {"bar": "missed, with an error in a change of 21% (23% among films), against a bar of 11% and 64% for predicting no change", "least_change_taken_as_resolved": "26%"}, "refractive index": {"bar": "missed, with an error in a change of 4.1% among films, against a bar of 3.5% and 19% for predicting no change", "least_change_taken_as_resolved": "7%"}, "dielectric constant κ": {"bar": "missed, with an error in a change of 37% (45% among films), against a bar of 15% and 90% for predicting no change", "least_change_taken_as_resolved": "57%"}, "Tauc gap": {"bar": "missed, with an error in a change of 23%, against a bar of 9% and 39% for predicting no change", "least_change_taken_as_resolved": "26%"}, "mean bond length": {"bar": "missed, with an error in a change of 2.7% among films, against a bar of 2% and 22% for predicting no change", "least_change_taken_as_resolved": "4%"}, "mean coordination number": {"bar": "missed, with an error in a change of 13% (15% among films), against a bar of 10% and 69% for predicting no change", "least_change_taken_as_resolved": "17%"}}}, "caution": "Some of these results are doubtful; see the notes after them.", "atoms_in_the_cell": {"B": 3, "La": 8, "N": 7, "O": 58, "Si": 26}, "density_g_per_cm3": 3.435, "youngs_modulus_gpa": 81.313, "mean_coordination": 4.676, "mean_bond_length_angstrom": 1.945, "formation_energy_ev_per_atom": -2.886, "static_dielectric_constant": 9.17, "refractive_index": 1.693, "tauc_gap_ev": 5.253, "bulk_modulus_gpa": 55.243, "shear_modulus_gpa": 32.404, "electronic_dielectric_constant": 2.817, "hse06_gap_between_levels_at_gamma_ev": 5.063, "failures": [], "structure_from_the_learned_potential": {"cubic_cell_side_angstrom": 11.201, "positions_angstrom": {"B": [[9.586, 9.573, 5.36], [0.147, 6.116, 3.098], [0.829, 3.979, 8.625]], "La": [[7.654, 10.702, 0.412], [6.575, 2.949, 9.036], [2.129, 6.318, 10.673], [10.781, 8.939, 1.286], [4.586, 5.937, 7.412], [3.676, 9.871, 2.436], [8.556, 5.506, 3.574], [6.101, 6.458, 10.666]], "N": [[8.556, 3.857, 7.631], [6.772, 6.511, 2.242], [2.798, 3.147, 10.777], [1.259, 2.896, 4.003], [1.519, 5.92, 3.531], [4.639, 5.047, 1.106], [4.789, 4.527, 9.313]], "O": [[2.277, 4.411, 8.407], [5.863, 4.69, 3.902], [3.0, 0.619, 3.58], [4.923, 3.459, 6.31], [2.664, 8.082, 4.577], [9.426, 10.557, 6.286], [6.4, 2.161, 4.684], [2.294, 4.022, 1.83], [9.68, 9.182, 10.399], [11.097, 6.845, 0.021], [7.236, 4.156, 10.821], [7.153, 8.866, 10.0], [7.62, 1.202, 6.902], [8.412, 6.295, 6.417], [10.648, 9.47, 4.567], [3.209, 10.003, 9.284], [3.897, 3.054, 3.966], [8.057, 3.964, 2.187], [8.637, 8.421, 7.845], [0.744, 2.686, 9.253], [8.911, 2.197, 0.489], [8.657, 8.563, 5.206], [2.101, 9.326, 0.431], [10.011, 2.951, 5.37], [6.84, 5.891, 8.352], [6.387, 8.204, 6.224], [4.522, 2.372, 1.46], [4.408, 9.774, 5.297], [4.145, 7.41, 9.397], [1.774, 10.152, 5.694], [5.821, 0.1, 1.836], [1.564, 0.543, 10.406], [6.042, 1.257, 10.687], [9.964, 11.191, 1.233], [1.263, 9.956, 2.952], [1.647, 7.804, 9.13], [9.281, 6.122, 9.145], [10.448, 7.08, 3.003], [0.187, 0.689, 4.725], [10.094, 2.055, 2.892], [3.776, 0.071, 0.373], [10.928, 4.768, 2.758], [5.988, 8.775, 3.595], [5.455, 8.527, 1.094], [8.052, 8.921, 1.873], [3.312, 8.406, 7.164], [0.361, 2.207, 0.721], [0.412, 5.015, 9.639], [4.165, 6.6, 3.207], [3.366, 5.706, 5.547], [3.823, 2.206, 8.414], [8.53, 10.828, 8.781], [5.118, 0.902, 6.627], [0.084, 3.986, 7.421], [10.027, 1.573, 7.613], [6.791, 10.708, 5.142], [9.635, 4.743, 0.208], [2.743, 1.866, 5.96]], "Si": [[2.693, 1.985, 4.311], [8.41, 3.774, 0.648], [5.299, 3.375, 4.658], [5.075, 1.034, 0.756], [2.927, 6.505, 4.26], [6.631, 8.2, 2.162], [2.991, 9.125, 5.759], [6.496, 0.954, 5.774], [8.354, 5.474, 7.924], [5.326, 5.649, 2.54], [10.324, 5.721, 10.334], [0.768, 10.418, 4.402], [4.045, 2.094, 6.835], [1.35, 2.145, 10.625], [1.3, 4.268, 3.05], [7.993, 7.868, 6.503], [5.952, 9.332, 5.083], [8.962, 0.396, 7.419], [8.549, 9.194, 9.274], [2.595, 10.548, 10.691], [10.193, 1.57, 1.34], [10.934, 2.161, 4.274], [9.967, 3.129, 7.052], [3.668, 3.667, 1.002], [3.425, 3.595, 9.253], [3.046, 8.473, 8.79]]}}, "structure_relaxed_by_dft": {"cubic_cell_side_angstrom": 11.192, "positions_angstrom": {"B": [[9.584, 9.555, 5.353], [0.148, 6.119, 3.103], [0.826, 3.985, 8.621]], "La": [[7.643, 10.687, 0.415], [6.564, 2.933, 9.015], [2.134, 6.298, 10.664], [10.768, 8.94, 1.308], [4.575, 5.942, 7.396], [3.685, 9.85, 2.433], [8.554, 5.5, 3.564], [6.102, 6.46, 10.654]], "N": [[8.556, 3.843, 7.662], [6.771, 6.501, 2.229], [2.796, 3.13, 10.771], [1.248, 2.895, 4.005], [1.525, 5.925, 3.505], [4.622, 5.054, 1.092], [4.79, 4.528, 9.307]], "O": [[2.274, 4.432, 8.423], [5.848, 4.694, 3.894], [2.992, 0.614, 3.579], [4.915, 3.456, 6.298], [2.66, 8.087, 4.56], [9.422, 10.545, 6.271], [6.382, 2.153, 4.667], [2.283, 4.013, 1.827], [9.67, 9.181, 10.397], [11.095, 6.839, 0.044], [7.223, 4.153, 10.801], [7.148, 8.864, 9.982], [7.635, 1.216, 6.881], [8.431, 6.278, 6.422], [10.652, 9.445, 4.564], [3.208, 9.994, 9.271], [3.878, 3.058, 3.952], [8.014, 3.948, 2.197], [8.641, 8.416, 7.838], [0.754, 2.68, 9.237], [8.901, 2.206, 0.479], [8.649, 8.546, 5.202], [2.124, 9.304, 0.439], [9.985, 2.956, 5.367], [6.827, 5.883, 8.328], [6.383, 8.177, 6.224], [4.525, 2.381, 1.463], [4.411, 9.766, 5.29], [4.147, 7.408, 9.388], [1.773, 10.155, 5.687], [5.81, 0.1, 1.852], [1.556, 0.529, 10.401], [6.049, 1.259, 10.686], [9.941, 11.187, 1.236], [1.259, 9.947, 2.937], [1.644, 7.785, 9.114], [9.25, 6.126, 9.171], [10.429, 7.075, 3.005], [0.174, 0.688, 4.712], [10.074, 2.063, 2.889], [3.779, 0.081, 0.369], [10.909, 4.761, 2.778], [6.003, 8.75, 3.6], [5.466, 8.535, 1.092], [8.07, 8.904, 1.875], [3.302, 8.392, 7.149], [0.356, 2.205, 0.72], [0.385, 4.993, 9.647], [4.162, 6.617, 3.184], [3.378, 5.701, 5.523], [3.814, 2.209, 8.409], [8.531, 10.824, 8.764], [5.129, 0.903, 6.638], [0.09, 3.996, 7.405], [10.044, 1.568, 7.601], [6.796, 10.692, 5.146], [9.605, 4.766, 0.251], [2.741, 1.852, 5.956]], "Si": [[2.681, 1.981, 4.306], [8.384, 3.773, 0.656], [5.282, 3.374, 4.638], [5.074, 1.037, 0.767], [2.929, 6.512, 4.243], [6.641, 8.19, 2.161], [2.989, 9.126, 5.748], [6.498, 0.953, 5.766], [8.35, 5.467, 7.933], [5.32, 5.649, 2.525], [10.308, 5.721, 10.351], [0.769, 10.411, 4.393], [4.041, 2.087, 6.831], [1.347, 2.134, 10.615], [1.295, 4.265, 3.048], [7.994, 7.85, 6.503], [5.955, 9.316, 5.083], [8.973, 0.398, 7.402], [8.548, 9.195, 9.262], [2.603, 10.535, 10.687], [10.175, 1.577, 1.339], [10.913, 2.165, 4.271], [9.961, 3.127, 7.05], [3.661, 3.668, 1.001], [3.425, 3.597, 9.253], [3.043, 8.463, 8.776]]}}, "notes_on_the_results": {"known_limit": "Over the 6 cells of amorphous Si₇₁La₂₀B₉ oxynitride with 11% N, 2 of the 20 B atoms have only two neighbours. The learned potential's fast quench often leaves such atoms, so boron's coordination here, and the properties that depend on it, needn't be a real glass's."}, "run_times": ["melt and quench on the learned potential PET-MAD-S 1.6 (with VASP's single points, to correct its pressure), 6 runs (102 atoms): 6,669 to 8,449 s each on 4 vCPUs (AMD EPYC).", "r²SCAN+rVV10 relaxation in VASP, 6 runs (102 atoms): 477 to 2,293 s each on 16 vCPUs (AMD EPYC).", "r²SCAN response to a field in VASP, 4 runs (102 atoms): 1,145 to 2,694 s each on 16 vCPUs (AMD EPYC, Intel Xeon).", "r²SCAN+rVV10 force constants in VASP, 4 runs (102 atoms): 893 to 1,158 s each on 16 vCPUs (AMD EPYC).", "r²SCAN+rVV10 elastic constants in VASP, 6 runs (102 atoms): 1,142 to 1,384 s each on 16 vCPUs (AMD EPYC).", "HSE06 levels in VASP, 4 runs (102 atoms): 236 to 278 s each on 16 vCPUs (AMD EPYC).", "r²SCAN optical spectrum in VASP, 4 runs (102 atoms): 598 to 1,344 s each on 16 vCPUs (AMD EPYC, Intel Xeon).", "r²SCAN response to a field in VASP (again, by damped steps, as the Born charges had missed their sum rule) (102 atoms): 2,436 s on 16 vCPUs (AMD EPYC)."]}